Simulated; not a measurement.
{"formula": "AgZn2GaSe4", "space_group": "I-42m", "property": "elastic stiffness", "method": {"name": "r²SCAN, from the stresses under strains of about 1% with the atoms relaxed, at 0 K", "program": "dft", "known_error": "In our tests of r²SCAN on semiconductors and insulators without moments, the bulk modulus was typically 6% from the measured one (167 crystals), and the shear modulus 4%, mostly too high (57)."}, "notes": ["The constants are the independent ones, in Voigt's notation, with x along a and y in the plane of a and b.", "The first three moduli are a polycrystal's, as Hill's means of Reuss's and Voigt's bounds, and they give the sound speeds and the Debye temperature. The hydrostatic bulk modulus is a single crystal's, in the limit of zero pressure. The minimum conductivity is Cahill's estimate of what vibrations alone would carry in the same solid fully disordered, at high temperature, and isn't the crystal's.", "An elastically stable crystal can still have unstable vibrations.", "The remaining notes are on the crystal's structure and ground state.", "r²SCAN puts Cu's and Ag's filled d levels too high, so such a compound's gap is typically 0.6 to 1.1 eV too narrow, and can close."], "caution": "The crystal's structure or ground state is in some doubt; see the notes after the results.", "values": {"bulk_modulus_GPa": 61.9, "shear_modulus_GPa": 23.9, "young_modulus_GPa": 63.5, "poisson_ratio": 0.33, "elastically_stable": true, "elastic_constants_GPa": {"C11": 83.3, "C12": 51.6, "C13": 52.0, "C33": 79.2, "C44": 32.3, "C66": 33.5}, "density_g_per_cm3": 5.45, "hydrostatic_bulk_modulus_GPa": 61.9, "bulk_modulus_bounds_GPa": [61.9, 61.9], "shear_modulus_bounds_GPa": [22.2, 25.6], "universal_anisotropy_index": 0.78, "bulk_over_shear_modulus": 2.59, "young_moduli_along_x_y_z_GPa": [43.0, 43.0, 39.1], "linear_compressibilities_along_x_y_z_per_TPa": [5.16, 5.16, 5.86], "longitudinal_sound_speed_km_per_s": 4.15, "transverse_sound_speed_km_per_s": 2.09, "mean_sound_speed_km_per_s": 2.35, "debye_temperature_K": 243, "minimum_lattice_thermal_conductivity_W_per_m_K": 0.56}, "structure": {"cell": {"a": 5.824, "c": 11.213}, "sites": [["Ag", "2a", 0, 0, 0], ["Zn", "4d", 0, 0.5, 0.25], ["Ga", "2b", 0, 0, 0.5], ["Se", "8i", 0.2346, 0.2346, 0.3707]], "relaxed_in": "r²SCAN", "starting_structure": "a calculated one from the Materials Project"}, "ground_state": {"method": "r²SCAN", "program": "dft", "energy_above_hull_meV_per_atom": 9, "magnetic_order": "none"}, "notes_on_the_results": {"notes": ["The remaining notes are on the crystal's structure and ground state.", "Learned potentials relaxed some other structures of this formula and put them higher, and DFT didn't calculate them, so one may still be lower."]}, "run_times": {"this_property": ["r²SCAN relaxation in a fixed cell for the elastic constants, 2 runs (8 atoms, 5×5×5 k-mesh): 25 s (5 steps) and 65 s (6 steps) on 16 vCPUs.", "r²SCAN relaxation in a fixed cell for the elastic constants, 3 runs (8 atoms, 5×5×5 k-mesh): from 19 s (2 steps) to 48 s (5 steps) on 4 vCPUs (AMD EPYC), summing to 1.9 min.", "Together these used 32 vCPU-minutes."]}}